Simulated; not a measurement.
{"formula": "RbCO3", "space_group": "C2/c", "property": "spin–orbit splittings at the band edges", "method": {"name": "r²SCAN with spin–orbit coupling", "program": "dft", "known_error": "In our tests on 11 semiconductors with no atom heavier than tellurium, r²SCAN's split-off energies were typically 5% under the measured ones (in Carrier and Wei, arXiv:cond-mat/0403409), while its gaps are usually too narrow, and its spin splittings have had only one test against measurement (Sakano et al., arXiv:1205.3005)."}, "notes": ["The bands, and so the gap, were made self-consistent with spin–orbit coupling, with no atom moved.", "The crystal has an inversion, which with time reversal keeps every level twofold, so no band's spins are split.", "Coordinates of k are in the reciprocal axes of the conventional cell.", "The remaining notes are on the crystal's structure and ground state.", "A measured crystal that otherwise matches it is reported with a distortion to a lower symmetry, which the calculated one lacks.", "The gap in r²SCAN is typically 20 to 30% too narrow, by our tests."], "values": {"r²SCAN_gap_without_the_coupling_eV": 5.19, "r²SCAN_gap_with_the_coupling_eV": 5.18, "valence_top_at": "near k = (0.5, 0.33, 0)", "conduction_bottom_at": "near k = (0.25, 0.08, 0.17)", "valence_spin_splitting_meV": 0, "valence_spin_splitting_coefficient_α_eV_Å": 0, "conduction_spin_splitting_meV": 0, "conduction_spin_splitting_coefficient_α_eV_Å": 0}, "structure": {"cell": {"a": 9.601, "b": 10.605, "c": 7.598, "beta": 127.06}, "sites": [["Rb", "4e", 0, 0.1599, 0.25], ["Rb", "4e", 0, 0.7629, 0.25], ["C", "8f", 0.2042, 0.4741, 0.2671], ["O", "8f", 0.0652, 0.4574, 0.5879], ["O", "8f", 0.1932, 0.0497, 0.0835], ["O", "8f", 0.2091, 0.3579, 0.2567]], "relaxed_in": "r²SCAN", "starting_structure": "a measured one from the Crystallography Open Database"}, "ground_state": {"method": "r²SCAN", "program": "dft", "energy_above_hull_meV_per_atom": 45, "magnetic_order": "none"}, "notes_on_the_results": {"notes": ["Without the coupling, neither edge is a threefold level that lies clear of the other bands, so no split-off energy is given.", "The remaining notes are on the crystal's structure and ground state.", "The crystal's relaxation began in space group P2_1/c with 40 atoms in the primitive cell, and ended within 0.03 Å of the higher symmetry of space group C2/c."]}, "run_times": {"this_property": ["r²SCAN+SOC single point with band energies (20 atoms, 32 k-points, with a search for the band edges over many further k-points): 18 s on 16 vCPUs (AMD EPYC)."]}}